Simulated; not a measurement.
{"formula": "V5S8", "space_group": "C2/m", "property": "relaxed structure and formation energy", "method": {"name": "r²SCAN", "program": "dft", "known_error": "On compounds other than oxides and halides in our tests, it missed measured formation enthalpies by 0.06 eV per atom and volumes by 1.6% on average. Its competing phases and elements may have used one too. Put on one zero, their energies agreed within 0.13 meV per atom in nine of ten, but about one magnetic run in fifty ended in another state."}, "notes": ["A learned potential took the relaxation's first steps, and DFT finished it. No distortion of lower symmetry was looked for, except any that an order of spins or orbitals brings, so the crystal may be unstable against one.", "The hull is built from a list of measured and predicted phases of these elements, in the same method. Most of those were relaxed by a learned potential and then loosely by DFT, which in a few left the potential's cell as it was.", "In our tests the cohesive energies of 22 transition metals missed by 0.4 eV per atom on average, and a compound carries its elements' errors in proportion.", "A label such as V1 counts that element's sites, in the structure's order.", "The formation energy is relative to bcc V and orthorhombic S₈.", "The relaxed crystal is itself among the listed phases, one from the Materials Project.", "Its gap is called direct or indirect in the zone of the magnetic cell, which is twice as large as the crystal's primitive cell and folds its bands.", "r²SCAN can choose the wrong magnetic order, or give one to a crystal that really has none."], "caution": "Some of these results are doubtful; see the notes after them.", "structure": {"cell": {"a": 11.394, "b": 6.846, "c": 8.06, "beta": 134.03}, "sites": [["V", "2a", 0, 0, 0], ["V", "4h", 0, 0.2804, 0.5], ["V", "4i", 0.2776, 0, 0.0348], ["S", "4i", 0.0143, 0, 0.3187], ["S", "4i", 0.4437, 0, 0.6578], ["S", "8j", 0.2101, 0.2457, 0.1675]], "relaxed_in": "r²SCAN", "before_relaxation": {"source": "a calculated one from the Materials Project", "space_group": "C2/m", "cell": {"a": 11.37, "b": 6.68, "c": 7.995, "beta": 133.78}, "sites": [["V", "2a", 0, 0, 0], ["V", "4h", 0, 0.2903, 0.5], ["V", "4i", 0.2726, 0, 0.0327], ["S", "4i", 0.0153, 0, 0.321], ["S", "4i", 0.4434, 0, 0.6618], ["S", "8j", 0.2149, 0.2496, 0.1768]]}}, "values": {"formation_energy_eV_per_atom": -1.2, "energy_above_hull_meV_per_atom": 0, "cohesive_energy_eV_per_atom": 4.81, "band_gap_eV": 0.16, "gap_is_direct": false, "least_direct_gap_eV": 0.24, "density_g_per_cm3": 3.76, "volume_Å3_per_atom": 17.39, "magnetic_order": "antiferromagnetic", "kind_of_order_is_decided_in_this_method": true, "net_moment_μB_per_formula_unit": 0.0, "dimensions_of_bonding": 3, "is_polar": false, "nearest_neighbours_Å": {"V–S": 2.3}, "neighbours": {"V1": "6 S (4 at 2.43 and 2 at 2.46 Å) and 2 V at 2.97 Å [VS₆ octahedron, angles 85 to 95°]", "V2": "6 S (2 at 2.33, 2 at 2.41 and 2 at 2.49 Å) and 3 V (1 at 3.01 and 2 at 3.09 Å) [VS₆ octahedron, angles 79 to 100°]", "V3": "6 S at 2.30 to 2.46 Å and 3 V (1 at 2.97 and 2 at 3.09 Å) [VS₆ octahedron, angles 83 to 99°]", "S1": "4 V (1 at 2.45, 1 at 2.46 and 2 at 2.49 Å)", "S2": "3 V (1 at 2.30 and 2 at 2.33 Å)", "S3": "4 V at 2.39 to 2.46 Å"}, "lowest_mixture_of_other_formulas": [{"formula": "V3S4", "space_group": "C2/m", "share_of_atoms": 0.808, "formation_energy_eV_per_atom": -1.304, "structure_is_from": "the Materials Project"}, {"formula": "VS4", "space_group": "C2/c", "share_of_atoms": 0.192, "formation_energy_eV_per_atom": -0.657, "structure_is_from": "the Materials Project"}], "energy_above_that_mixture_meV_per_atom": -21}, "measured": ["The measured magnetic order is antiferromagnetic, in an up-up-down-down pattern, at 2 K, by SQUID magnetometry, on a single crystal (Niu et al., arXiv:1809.04213, 2018).", "The measured Néel temperature is 32 K, from the heat capacity, on a single crystal (Niu et al., arXiv:1809.04213, 2018).", "A real order can be non-collinear, or repeat over a longer distance than any of the few arrangements that are calculated.", "Measured: density 3.9 g/cm³ (single crystal, F2/m setting, measured density)."], "notes_on_the_results": {"notes": ["Through its 6 S, V1 shares faces with 2 V, and corners with 12 V (V–S–V 128 to 129°). Through its 6 S, V2 shares edges with 6 V, and corners with 4 V (V–S–V 129°). Through its 6 S, V3 shares a face with 1 V, edges with 6 V, and corners with 2 V (V–S–V 128°).", "Only estimates put some other structures of this formula higher, so one may still be lower. They rest partly on a stored DFT result in the DFT code's r²SCAN+rVV10, shifted by a fit to the scale of the DFT code's r²SCAN, and partly on a structure that a learned potential relaxed, and DFT didn't. The nearest are in space groups P-1 and P312, and are estimated to lie about 30 and 35 meV per atom higher.", "In its magnetic order, a distortion strains the crystal by up to 0.9% and shifts atoms by up to 0.07 Å, which is averaged out in the structure that is given. Before that averaging, V3 has 6 S at 2.30 to 2.48 Å.", "Calculated moments can open a gap as narrow as this crystal's in one that is really a metal, as r²SCAN's do in TaSe₂, though a real gap may also be wider."]}, "run_times": {"relaxation_and_ground_state": ["r²SCAN single point (13 atoms, 45 k-points, spin-polarised): 15 s on 4 vCPUs (AMD EPYC).", "r²SCAN single point, 41 runs: from 7 s (13 atoms, 6×6×6 k-mesh, light settings) to 31 s (26 atoms, 96 k-points, spin-polarised) on 16 vCPUs (AMD EPYC), summing to 11 min.", "r²SCAN relaxation, 7 runs (spin-polarised): from 13 s (13 atoms, 96 k-points, 6 steps) to 52 s (26 atoms, 100 k-points, 7 steps) on 16 vCPUs (AMD EPYC), summing to 3.7 min.", "r²SCAN single point with band energies, 3 runs (26 atoms, 96 k-points, spin-polarised): from 26 s (bands at 15 k-points) to 62 s (bands at 132 k-points) on 16 vCPUs (AMD EPYC), summing to 2.1 min.", "Together these used 4.6 vCPU-hours."]}}